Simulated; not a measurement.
{"series": "A free film of monoclinic (P2₁/c) Hf0.5Zr0.5O2 with (-111) faces, 6 layers of cations thick, at its crystal's own lattice, bare, doped with 1 × (1 Si for Hf) in the cell", "what_changes": "the cell, in which a larger one dilutes the dopants", "about": "These values are gathered from the members' own records, and the series may have further members that aren't given here. A pair of members is compared in the methods that have both. The methods disagree on it if two put it in opposite orders, each by more than any stated margin, and it's otherwise too close to tell if one is within that margin. Signs are counted likewise. A percentage is null where the mean size is within the margin. Agreement between methods doesn't show that they're right.", "quantities": [{"quantity": "the segregation energy from the middle to the top layer, in eV for each atom of the first-named dopant", "methods_and_checks": ["Single points, in VASP unless another code is named, on r²SCAN+rVV10 structures that the learned potential PET-MAD searched, at 0 K with static nuclei. One-shot HSE06 is HSE06's energy and levels on r²SCAN+rVV10's orbitals, without self-consistency. Each member is in the lowest form that was found to keep its phase and its dopants' depth, and their sites in those needn't be alike. r²SCAN+rVV10's segregation energies, against 4 estimated from annealed surfaces (Y in ZrO2 and Al2O3, Ca in MgO and Mg in Al2O3): 143% off on average (our mark is 50%), and 3 are too large in size; 4 of 4 have the right sign. This missed our marks. Their trends across dopants, and the solution energies, are unchecked. A search with twice the effort, from another seed, found a lower form, by over 0.05 eV a cell, in 3 of 35 of the dopants' depths that keep their phase. The largest gain was 1.05 eV a cell, or 70% of their mean solution energy."], "members": [{"member": "1×1", "r²SCAN+rVV10": -1.154, "r²SCAN": -1.113, "PBEsol": -1.077, "LDA": -1.105, "one-shot HSE06": -1.178}, {"member": "2×1", "r²SCAN+rVV10": -1.315, "r²SCAN": -1.261, "PBEsol": -1.232, "LDA": -1.296, "one-shot HSE06": -1.339}], "agreement": {"margin": 0.03, "all methods": {"on_each_member's_sign": {"agree": 2, "disagree": 0}, "on_each_pair's_order": {"agree": 1, "disagree": 0}}, "r²SCAN against r²SCAN+rVV10": {"on_each_member's_sign": {"agree": 2, "disagree": 0}, "on_each_pair's_order": {"agree": 1, "disagree": 0}, "mean_difference": 0.0475, "mean_absolute_difference_as_percent_of_the_mean_size": 3.8, "mean_absolute_difference_in_changes_between_members_as_percent_of_their_mean_size": 8.1}, "PBEsol against r²SCAN+rVV10": {"on_each_member's_sign": {"agree": 2, "disagree": 0}, "on_each_pair's_order": {"agree": 1, "disagree": 0}, "mean_difference": 0.08, "mean_absolute_difference_as_percent_of_the_mean_size": 6.5, "mean_absolute_difference_in_changes_between_members_as_percent_of_their_mean_size": 3.7}, "LDA against r²SCAN+rVV10": {"on_each_member's_sign": {"agree": 2, "disagree": 0}, "on_each_pair's_order": {"agree": 1, "disagree": 0}, "mean_difference": 0.034, "mean_absolute_difference_as_percent_of_the_mean_size": 2.8, "mean_absolute_difference_in_changes_between_members_as_percent_of_their_mean_size": 18.6}, "one-shot HSE06 against r²SCAN+rVV10": {"on_each_member's_sign": {"agree": 2, "disagree": 0}, "on_each_pair's_order": {"agree": 1, "disagree": 0}, "mean_difference": -0.024, "mean_absolute_difference_as_percent_of_the_mean_size": 1.9, "mean_absolute_difference_in_changes_between_members_as_percent_of_their_mean_size": 0.0}}}, {"quantity": "the segregation energy from the middle to the second layer, in eV for each atom of the first-named dopant", "methods_and_checks": ["Single points, in VASP unless another code is named, on r²SCAN+rVV10 structures that the learned potential PET-MAD searched, at 0 K with static nuclei. One-shot HSE06 is HSE06's energy and levels on r²SCAN+rVV10's orbitals, without self-consistency. Each member is in the lowest form that was found to keep its phase and its dopants' depth, and their sites in those needn't be alike. r²SCAN+rVV10's segregation energies, against 4 estimated from annealed surfaces (Y in ZrO2 and Al2O3, Ca in MgO and Mg in Al2O3): 143% off on average (our mark is 50%), and 3 are too large in size; 4 of 4 have the right sign. This missed our marks. Their trends across dopants, and the solution energies, are unchecked. A search with twice the effort, from another seed, found a lower form, by over 0.05 eV a cell, in 3 of 35 of the dopants' depths that keep their phase. The largest gain was 1.05 eV a cell, or 70% of their mean solution energy."], "members": [{"member": "1×1", "r²SCAN+rVV10": -0.035, "r²SCAN": -0.019, "PBEsol": -0.014, "LDA": -0.022, "one-shot HSE06": 0.007}, {"member": "2×1", "r²SCAN+rVV10": -0.049, "r²SCAN": -0.017, "PBEsol": -0.021, "LDA": -0.05, "one-shot HSE06": 0.013}], "agreement": {"margin": 0.03, "all methods": {"on_each_member's_sign": {"agree": 0, "disagree": 0, "too_close_to_tell": 2}, "on_each_pair's_order": {"agree": 0, "disagree": 0, "too_close_to_tell": 1}}, "r²SCAN against r²SCAN+rVV10": {"on_each_member's_sign": {"agree": 0, "disagree": 0, "too_close_to_tell": 2}, "on_each_pair's_order": {"agree": 0, "disagree": 0, "too_close_to_tell": 1}, "mean_difference": 0.024, "mean_absolute_difference_as_percent_of_the_mean_size": 57.1, "mean_absolute_difference_in_changes_between_members_as_percent_of_their_mean_size": null}, "PBEsol against r²SCAN+rVV10": {"on_each_member's_sign": {"agree": 0, "disagree": 0, "too_close_to_tell": 2}, "on_each_pair's_order": {"agree": 0, "disagree": 0, "too_close_to_tell": 1}, "mean_difference": 0.0245, "mean_absolute_difference_as_percent_of_the_mean_size": 58.3, "mean_absolute_difference_in_changes_between_members_as_percent_of_their_mean_size": null}, "LDA against r²SCAN+rVV10": {"on_each_member's_sign": {"agree": 1, "disagree": 0, "too_close_to_tell": 1}, "on_each_pair's_order": {"agree": 0, "disagree": 0, "too_close_to_tell": 1}, "mean_difference": 0.006, "mean_absolute_difference_as_percent_of_the_mean_size": 16.7, "mean_absolute_difference_in_changes_between_members_as_percent_of_their_mean_size": null}, "one-shot HSE06 against r²SCAN+rVV10": {"on_each_member's_sign": {"agree": 0, "disagree": 0, "too_close_to_tell": 2}, "on_each_pair's_order": {"agree": 0, "disagree": 0, "too_close_to_tell": 1}, "mean_difference": 0.052, "mean_absolute_difference_as_percent_of_the_mean_size": 123.8, "mean_absolute_difference_in_changes_between_members_as_percent_of_their_mean_size": null}}}, {"quantity": "the segregation energy from the second to the top layer, in eV for each atom of the first-named dopant", "methods_and_checks": ["Single points, in VASP unless another code is named, on r²SCAN+rVV10 structures that the learned potential PET-MAD searched, at 0 K with static nuclei. One-shot HSE06 is HSE06's energy and levels on r²SCAN+rVV10's orbitals, without self-consistency. Each member is in the lowest form that was found to keep its phase and its dopants' depth, and their sites in those needn't be alike. r²SCAN+rVV10's segregation energies, against 4 estimated from annealed surfaces (Y in ZrO2 and Al2O3, Ca in MgO and Mg in Al2O3): 143% off on average (our mark is 50%), and 3 are too large in size; 4 of 4 have the right sign. This missed our marks. Their trends across dopants, and the solution energies, are unchecked. A search with twice the effort, from another seed, found a lower form, by over 0.05 eV a cell, in 3 of 35 of the dopants' depths that keep their phase. The largest gain was 1.05 eV a cell, or 70% of their mean solution energy."], "members": [{"member": "1×1", "r²SCAN+rVV10": -1.119, "r²SCAN": -1.093, "PBEsol": -1.063, "LDA": -1.083, "one-shot HSE06": -1.185}, {"member": "2×1", "r²SCAN+rVV10": -1.266, "r²SCAN": -1.244, "PBEsol": -1.211, "LDA": -1.246, "one-shot HSE06": -1.352}], "agreement": {"margin": 0.03, "all methods": {"on_each_member's_sign": {"agree": 2, "disagree": 0}, "on_each_pair's_order": {"agree": 1, "disagree": 0}}, "r²SCAN against r²SCAN+rVV10": {"on_each_member's_sign": {"agree": 2, "disagree": 0}, "on_each_pair's_order": {"agree": 1, "disagree": 0}, "mean_difference": 0.024, "mean_absolute_difference_as_percent_of_the_mean_size": 2.0, "mean_absolute_difference_in_changes_between_members_as_percent_of_their_mean_size": 2.7}, "PBEsol against r²SCAN+rVV10": {"on_each_member's_sign": {"agree": 2, "disagree": 0}, "on_each_pair's_order": {"agree": 1, "disagree": 0}, "mean_difference": 0.0555, "mean_absolute_difference_as_percent_of_the_mean_size": 4.7, "mean_absolute_difference_in_changes_between_members_as_percent_of_their_mean_size": 0.7}, "LDA against r²SCAN+rVV10": {"on_each_member's_sign": {"agree": 2, "disagree": 0}, "on_each_pair's_order": {"agree": 1, "disagree": 0}, "mean_difference": 0.028, "mean_absolute_difference_as_percent_of_the_mean_size": 2.3, "mean_absolute_difference_in_changes_between_members_as_percent_of_their_mean_size": 10.9}, "one-shot HSE06 against r²SCAN+rVV10": {"on_each_member's_sign": {"agree": 2, "disagree": 0}, "on_each_pair's_order": {"agree": 1, "disagree": 0}, "mean_difference": -0.076, "mean_absolute_difference_as_percent_of_the_mean_size": 6.4, "mean_absolute_difference_in_changes_between_members_as_percent_of_their_mean_size": 13.6}}}, {"quantity": "the solution energy in the middle, against the dopants' and the host's own compounds, in eV for each atom of the first-named dopant", "methods_and_checks": ["Single points, in VASP unless another code is named, on r²SCAN+rVV10 structures that the learned potential PET-MAD searched, at 0 K with static nuclei. One-shot HSE06 is HSE06's energy and levels on r²SCAN+rVV10's orbitals, without self-consistency. Each member is in the lowest form that was found to keep its phase and its dopants' depth, and their sites in those needn't be alike. r²SCAN+rVV10's segregation energies, against 4 estimated from annealed surfaces (Y in ZrO2 and Al2O3, Ca in MgO and Mg in Al2O3): 143% off on average (our mark is 50%), and 3 are too large in size; 4 of 4 have the right sign. This missed our marks. Their trends across dopants, and the solution energies, are unchecked. A search with twice the effort, from another seed, found a lower form, by over 0.05 eV a cell, in 3 of 35 of the dopants' depths that keep their phase. The largest gain was 1.05 eV a cell, or 70% of their mean solution energy."], "members": [{"member": "1×1", "r²SCAN+rVV10": 2.104, "r²SCAN": 2.152, "PBEsol": 1.999, "LDA": 1.948, "one-shot HSE06": 2.218}, {"member": "2×1", "r²SCAN+rVV10": 2.214, "r²SCAN": 2.24, "PBEsol": 2.089, "LDA": 2.06, "one-shot HSE06": 2.301}], "agreement": {"margin": 0.03, "all methods": {"on_each_member's_sign": {"agree": 2, "disagree": 0}, "on_each_pair's_order": {"agree": 1, "disagree": 0}}, "r²SCAN against r²SCAN+rVV10": {"on_each_member's_sign": {"agree": 2, "disagree": 0}, "on_each_pair's_order": {"agree": 1, "disagree": 0}, "mean_difference": 0.037, "mean_absolute_difference_as_percent_of_the_mean_size": 1.7, "mean_absolute_difference_in_changes_between_members_as_percent_of_their_mean_size": 20.0}, "PBEsol against r²SCAN+rVV10": {"on_each_member's_sign": {"agree": 2, "disagree": 0}, "on_each_pair's_order": {"agree": 1, "disagree": 0}, "mean_difference": -0.115, "mean_absolute_difference_as_percent_of_the_mean_size": 5.3, "mean_absolute_difference_in_changes_between_members_as_percent_of_their_mean_size": 18.2}, "LDA against r²SCAN+rVV10": {"on_each_member's_sign": {"agree": 2, "disagree": 0}, "on_each_pair's_order": {"agree": 1, "disagree": 0}, "mean_difference": -0.155, "mean_absolute_difference_as_percent_of_the_mean_size": 7.2, "mean_absolute_difference_in_changes_between_members_as_percent_of_their_mean_size": 1.8}, "one-shot HSE06 against r²SCAN+rVV10": {"on_each_member's_sign": {"agree": 2, "disagree": 0}, "on_each_pair's_order": {"agree": 1, "disagree": 0}, "mean_difference": 0.101, "mean_absolute_difference_as_percent_of_the_mean_size": 4.7, "mean_absolute_difference_in_changes_between_members_as_percent_of_their_mean_size": 24.5}}}, {"quantity": "the solution energy in the top layer, against the dopants' and the host's own compounds, in eV for each atom of the first-named dopant", "methods_and_checks": ["Single points, in VASP unless another code is named, on r²SCAN+rVV10 structures that the learned potential PET-MAD searched, at 0 K with static nuclei. One-shot HSE06 is HSE06's energy and levels on r²SCAN+rVV10's orbitals, without self-consistency. Each member is in the lowest form that was found to keep its phase and its dopants' depth, and their sites in those needn't be alike. r²SCAN+rVV10's segregation energies, against 4 estimated from annealed surfaces (Y in ZrO2 and Al2O3, Ca in MgO and Mg in Al2O3): 143% off on average (our mark is 50%), and 3 are too large in size; 4 of 4 have the right sign. This missed our marks. Their trends across dopants, and the solution energies, are unchecked. A search with twice the effort, from another seed, found a lower form, by over 0.05 eV a cell, in 3 of 35 of the dopants' depths that keep their phase. The largest gain was 1.05 eV a cell, or 70% of their mean solution energy."], "members": [{"member": "1×1", "r²SCAN+rVV10": 0.95, "r²SCAN": 1.04, "PBEsol": 0.922, "LDA": 0.843, "one-shot HSE06": 1.04}, {"member": "2×1", "r²SCAN+rVV10": 0.899, "r²SCAN": 0.979, "PBEsol": 0.857, "LDA": 0.764, "one-shot HSE06": 0.962}], "agreement": {"margin": 0.03, "all methods": {"on_each_member's_sign": {"agree": 2, "disagree": 0}, "on_each_pair's_order": {"agree": 1, "disagree": 0}}, "r²SCAN against r²SCAN+rVV10": {"on_each_member's_sign": {"agree": 2, "disagree": 0}, "on_each_pair's_order": {"agree": 1, "disagree": 0}, "mean_difference": 0.085, "mean_absolute_difference_as_percent_of_the_mean_size": 9.2, "mean_absolute_difference_in_changes_between_members_as_percent_of_their_mean_size": 19.6}, "PBEsol against r²SCAN+rVV10": {"on_each_member's_sign": {"agree": 2, "disagree": 0}, "on_each_pair's_order": {"agree": 1, "disagree": 0}, "mean_difference": -0.035, "mean_absolute_difference_as_percent_of_the_mean_size": 3.8, "mean_absolute_difference_in_changes_between_members_as_percent_of_their_mean_size": 27.5}, "LDA against r²SCAN+rVV10": {"on_each_member's_sign": {"agree": 2, "disagree": 0}, "on_each_pair's_order": {"agree": 1, "disagree": 0}, "mean_difference": -0.121, "mean_absolute_difference_as_percent_of_the_mean_size": 13.1, "mean_absolute_difference_in_changes_between_members_as_percent_of_their_mean_size": 54.9}, "one-shot HSE06 against r²SCAN+rVV10": {"on_each_member's_sign": {"agree": 2, "disagree": 0}, "on_each_pair's_order": {"agree": 1, "disagree": 0}, "mean_difference": 0.0765, "mean_absolute_difference_as_percent_of_the_mean_size": 8.3, "mean_absolute_difference_in_changes_between_members_as_percent_of_their_mean_size": 52.9}}}, {"quantity": "the change in the top's vacuum level over the bottom's, with the dopants in the top layer, in eV", "methods_and_checks": ["Single points, in VASP unless another code is named, on r²SCAN+rVV10 structures that the learned potential PET-MAD searched, at 0 K with static nuclei. One-shot HSE06 is HSE06's energy and levels on r²SCAN+rVV10's orbitals, without self-consistency. Each member is in the lowest form that was found to keep its phase and its dopants' depth, and their sites in those needn't be alike. It hasn't been checked against measurements. A search with twice the effort, from another seed, found a lower form, by over 0.05 eV a cell, in 3 of 35 of the dopants' depths that keep their phase. The largest gain was 1.05 eV a cell, or 70% of their mean solution energy. A doped film often has several nearly tied forms, and which is lowest can change the vacuum's step by 1 eV, or as much as its whole size."], "members": [{"member": "1×1", "r²SCAN+rVV10": 0.72, "r²SCAN": 0.73, "PBEsol": 0.68, "LDA": 0.67}, {"member": "2×1", "r²SCAN+rVV10": 0.43, "r²SCAN": 0.44, "PBEsol": 0.41, "LDA": 0.4}], "agreement": {"margin": 0.05, "all methods": {"on_each_member's_sign": {"agree": 2, "disagree": 0}, "on_each_pair's_order": {"agree": 1, "disagree": 0}}, "r²SCAN against r²SCAN+rVV10": {"on_each_member's_sign": {"agree": 2, "disagree": 0}, "on_each_pair's_order": {"agree": 1, "disagree": 0}, "mean_difference": 0.01, "mean_absolute_difference_as_percent_of_the_mean_size": 1.7, "mean_absolute_difference_in_changes_between_members_as_percent_of_their_mean_size": 0.0}, "PBEsol against r²SCAN+rVV10": {"on_each_member's_sign": {"agree": 2, "disagree": 0}, "on_each_pair's_order": {"agree": 1, "disagree": 0}, "mean_difference": -0.03, "mean_absolute_difference_as_percent_of_the_mean_size": 5.2, "mean_absolute_difference_in_changes_between_members_as_percent_of_their_mean_size": 6.9}, "LDA against r²SCAN+rVV10": {"on_each_member's_sign": {"agree": 2, "disagree": 0}, "on_each_pair's_order": {"agree": 1, "disagree": 0}, "mean_difference": -0.04, "mean_absolute_difference_as_percent_of_the_mean_size": 7.0, "mean_absolute_difference_in_changes_between_members_as_percent_of_their_mean_size": 6.9}}}]}